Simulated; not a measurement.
{"formula": "Li4Be3(PO4)3Cl", "space_group": "P-43n", "property": "effective masses", "method": {"name": "r²SCAN without spin–orbit coupling or phonons, as the bare bands' conductivity masses, averaged over each edge's carriers at 300 K", "program": "The DFT code and BoltzTraP2 26.3.1", "known_error": "We have no test on bands as narrow as its holes', whose masses depend strongly on the functional, and whose real carriers often hop as small polarons, while in our tests the electrons' masses of 12 semiconductors were 8% off HSE06's."}, "notes": ["The distance to the next band is the least at one k-point, among the states within 0.1 eV of the edge.", "The remaining notes are on the crystal's structure and ground state.", "The gap in r²SCAN is typically 20 to 30% too narrow, by our tests."], "structure": {"cell": {"a": 8.013}, "sites": [["Li", "8e", 0.1745, 0.1745, 0.1745], ["Be", "6c", 0.25, 0.5, 0], ["P", "6d", 0.25, 0, 0.5], ["O", "24i", 0.085, 0.3649, 0.6434], ["Cl", "2a", 0, 0, 0]], "relaxed_in": "r²SCAN", "starting_structure": "a measured one from the Crystallography Open Database"}, "values": {"electron_mass_mₑ": 0.57, "electron_density_of_states_mass_mₑ": 0.56, "effective_density_of_conduction_states_at_300_K_per_cm3": 1.1e+19, "conduction_bottom_at": "Γ", "distance_to_the_next_conduction_band_eV": 1.6, "hole_mass_mₑ": 12, "hole_density_of_states_mass_mₑ": 19, "effective_density_of_valence_states_at_300_K_per_cm3": 2e+21, "valence_top_at": "Γ", "distance_to_the_next_valence_band_eV": 0.0}, "ground_state": {"method": "r²SCAN", "program": "dft", "energy_above_hull_meV_per_atom": 0, "magnetic_order": "none"}, "notes_on_the_results": {"notes": ["Three bands meet at the valence top."]}, "run_times": {"this_property": ["r²SCAN single point with band energies, 5 runs (46 atoms, 3×3×3 k-mesh): from 14 s (bands at 10 k-points) to 1.9 min (bands at 320 k-points) on 16 vCPUs (AMD EPYC), summing to 4.6 min.", "BoltzTraP2, band interpolation and Boltzmann transport (46 atoms, 16 bands, 94 irreducible k-points): 5 s on 4 vCPUs (Intel Xeon).", "Together these used 74 vCPU-minutes."]}}